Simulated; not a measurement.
{"formula": "TaW7", "space_group": "R-3m", "property": "plasma frequency and Fermi velocity", "method": {"name": "r²SCAN", "program": "The DFT code and BoltzTraP2 26.3.1", "known_error": "In our tests on 28 metals, its plasma frequencies missed the measured ones by 13% in the median and were mostly too high, most of all in the magnets Fe and FeSn, at 1.7 and 2.6 times the measured."}, "notes": ["BoltzTraP2 interpolated the bands from 4976 irreducible k-points. The sums over the Fermi surface are at 300 K, without spin–orbit coupling. The plasma frequency is Drude's, unscreened. All electrons are taken to have one mean free path λ, which isn't calculated. Correlations that make electrons heavier are left out."], "values": {"plasma_frequency_eV": 6.27, "rms_fermi_velocity_1e5_m_per_s": 8.54, "resistivity_times_mean_free_path_1e-16_ohm_m2": 12.0, "lowest_plasma_frequency_eV": 6.25, "highest_plasma_frequency_eV": 6.31, "resistivity_times_mean_free_path_along_best_axis_1e-16_ohm_m2": 11.8, "resistivity_times_mean_free_path_along_worst_axis_1e-16_ohm_m2": 12.1}, "structure": {"cell": {"a": 8.995, "c": 11.027}, "sites": [["Ta", "6c", 0, 0, 0.1264], ["W", "6c", 0, 0, 0.3764], ["W", "18h", 0.1659, 0.8341, 0.4579], ["W", "18h", 0.166, 0.834, 0.708]], "relaxed_in": "r²SCAN", "starting_structure": "a calculated one from the Alexandria database"}, "ground_state": {"method": "r²SCAN", "program": "dft", "energy_above_hull_meV_per_atom": 5, "magnetic_order": "none"}, "notes_on_the_results": {"notes": ["The plasma frequency is 6.25 eV in the ab plane and 6.31 along c, with a root mean square of 6.27.", "The resistivity times λ is 12.1 × 10⁻¹⁶ Ω m² in the ab plane and 11.8 along c, with a harmonic mean of 12.0."]}, "run_times": {"this_property": ["r²SCAN single point with band energies, 19 runs (16 atoms, 196 k-points): from 10 s (bands at 40 k-points) to 52 s (bands at 711 k-points) on 16 vCPUs (AMD EPYC), summing to 12 min.", "BoltzTraP2, band interpolation and Boltzmann transport, 5 runs (16 atoms, 18 bands): from 12 s (40 irreducible k-points) to 34 s (1,782 irreducible k-points) on 4 vCPUs (AMD EPYC), summing to 92 s.", "BoltzTraP2, band interpolation and Boltzmann transport (16 atoms, 18 bands, 4,976 irreducible k-points): 1.8 min on 32 vCPUs (AMD EPYC).", "Together these used 4.2 vCPU-hours."]}}